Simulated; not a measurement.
{"title": "Co-reactant's ligand exchange, on α-cristobalite SiO₂(101) with 4.9 single silanols per nm²: first SiH₂Me₂ binds at O–H and loses H as H₂; and in this step NH₃ replaces the grafted group's H with NH₂, releasing H₂", "sort": "co-reactant's ligand exchange", "process": "Steps of this sort occur in a co-reactant's half-cycle of atomic layer deposition. These molecules and this surface are one of many combinations that were calculated for comparison, and need not be a working process.", "equation": "O–SiHMe₂* + NH₃ → O–SiMe₂(NH₂)* + H₂", "notation": "A star marks what is bound to the surface. The atoms before a grafted atom count the surface's hydrogens that its ligands have taken, and it may be bonded to more. Me is methyl.", "surface": "α-cristobalite SiO₂(101) with 4.9 single silanols per nm², carrying the product of O–H* + SiH₂Me₂ → O–SiHMe₂* + H₂. Its Si atom is bonded to one O of the face's own", "molecules": ["SiH₂Me₂, dimethylsilane", "NH₃, ammonia", "H₂, hydrogen"], "series": [{"series": "on several surfaces: first SiH₂Me₂ binds at X–H and loses H as H₂; and in this step NH₃ replaces the grafted group's H with NH₂, releasing H₂", "what_changes": "the surface", "here": "α-cristobalite SiO₂(101) with 4.9 single silanols per nm²"}, {"series": "on α-cristobalite SiO₂(101) with 4.9 single silanols per nm²: first SiMe₂L₂ binds at O–H and loses L as HL; and in this step NH₃ replaces the grafted group's L with NH₂, releasing HL", "what_changes": "the ligand L", "here": "H"}, {"series": "on α-cristobalite SiO₂(101) with 4.9 single silanols per nm²: first a precursor of Si binds at O–H and loses H as H₂; and in this step NH₃ replaces the grafted group's H with NH₂, releasing H₂", "what_changes": "the rest of the precursor", "here": "SiH₂Me₂"}, {"series": "on α-cristobalite SiO₂(101) with 4.9 single silanols per nm²: first SiH₂Me₂ binds at O–H and loses H as H₂; and in this step HY replaces the grafted group's H with Y, releasing H₂", "what_changes": "the molecule HY", "here": "NH₃"}], "method": {"slab": "The slab was cut from the bulk crystal, with two sheets of tetrahedra. Its lowest layers are held at the bulk's places, and their cut bonds are capped with H. Its top was annealed with the learned potential PET-MAD-S 1.6, and r²SCAN+rVV10 then chose among several forms. The cell has r²SCAN+rVV10's own lattice constants. For this record DFT relaxed all but the 40 held atoms of the slab's 121 (Si₃₃C₂H₂₂O₆₄), in a periodic cell of 12.86 by 12.86 Å at 99° (1.63 nm²) that is 25 Å high. Any DFT that went into making the slab beforehand, as for its lattice constants, was done in our DFT code, another plane-wave PAW code.", "dft": "Plane-wave PAW DFT in VASP 6.6.1, with a cutoff of 500 eV, the Γ point alone, Gaussian smearing of 0.01 eV and a dipole correction. Each gas is one molecule in a box, at the same cutoff. The PAW datasets are VASP's C_GW_new, H_GW, N_GW_new, O_GW_new and Si, whose projectors are applied in real space on slabs. Structures were converged on r²SCAN+rVV10's own forces, to 0.03 eV/Å unless a doubt says otherwise, by our optimiser, in which a learned potential only chooses the next point. Each energy is then a single point from a fresh start, with its total moment held at a whole number. Where a closed shell on a slab had orbitals that polarise easily, or a narrow gap, a start with opposed moments was tried too, and a triplet if that won, if the gap was narrow or, in r²SCAN+rVV10, if one atom had filled and empty levels close together. A molecule with a small gap was tried at other total moments. Other methods began from r²SCAN+rVV10's moments, and on a slab kept an open shell's total. The lowest state is given, and that search can miss a lower one. The values in HSE06-D3(BJ), rev-vdW-DF2 and RPBE are such single points on r²SCAN+rVV10's structures, and not those methods' own minima or saddles. RPBE has no dispersion term, so can put a state that dispersion binds, as it does a large adsorbed molecule, far too high. Short launches in RPBE start each run, seed its spins, and print the charges of r²SCAN+rVV10's orbitals, which they then hold still. Their energies and forces, of which VASP can warn, aren't used.", "search": "Paths were searched with the potential PET-MAD (PET-MAD-S 1.6, learned from r²SCAN without spin), with D3(BJ) added. From 3 choices of reacting atoms it relaxed 196 poses with the bonds half made, tried to climb from 32 of them to saddles, and drove the bonds from 20 other starts, and found 19 paths, repeats included. The choices were of these sorts: at the grafted Si, with the molecule's hydrogen going straight to the H; at the grafted Si, with the molecule's proton passed on by an OH bonded to one Si. A second learned potential made 157 further searches for saddles and relaxed 200 poses of the adsorbed gas. 6 of the lowest paths were then tried in DFT. The record gives one that runs downhill from the gas if there is one, and otherwise the lowest, preferring those without side reactions. Each saddle has a negative curvature in DFT, and was followed down on both sides. A lower path, or another reaction altogether, may exist. Any barrier between the gas and the path's start wasn't searched for in DFT.", "clusters": "A value “on a cluster” is the slab's in HSE06-D3(BJ), plus the named method's less HSE06-D3(BJ)'s on C2H15NO2Si2, which is cut from each structure around the reacting atoms, with H on its 4 cut bonds. A gas is its own cluster. Those runs are PySCF's, all-electron and scalar-relativistic (X2C), with density fitting and no counterpoise correction. The functionals are in x2c-TZVPPall with added diffuse functions, and the VV10 and rVV10 terms are evaluated on densities that were converged without them. CCSD(T) is on restricted Hartree–Fock orbitals in x2c-TZVPPall, with a frozen core, and without the empty natural orbitals that MP2 and HSE06 hardly fill. MP2 adds those orbitals and the step to x2c-QZVPPall with diffuse functions, without extrapolating. Whatever the cluster leaves out, such as most of a molecule's binding by dispersion, stays the hybrid's. As a test of the cut, the change from r²SCAN+rVV10 to HSE06-D3(BJ) in the barrier differs by 0.04 eV between cluster and slab, or 3% of that value. In six other cases, ωB97M-V's values on a cluster lay a mean 0.07 eV (6%) from its values on the whole slab in our DFT code, mostly binding more, and 0.19 eV (25%) for one adsorption.", "zero_point_terms": "They are harmonic, from the vibrations of 18 atoms at and around the reacting bonds, with all the others held. Each is for r²SCAN+rVV10's own states, and needn't suit a method whose value is between others. DFT's are from central differences of 0.03 Å, which soften the turning of an X–H, so that a free H₂'s or HF's reads up to about 200i cm⁻¹. "}, "known_errors": ["This sort of step missed our check against measurements. Against 4 measured apparent activation energies, of silanes with silica's OH and of water with Al–CH₃, with zero-point terms added, r²SCAN+rVV10 was off by 0.27 eV on average (31% of their mean size), and too low in 2. On the same structures the error was 0.26 eV (30%) in HSE06-D3(BJ), 0.28 eV (33%) in rev-vdW-DF2, 0.48 eV (56%) in RPBE. Of 5 differences over 0.3 eV between those cases, r²SCAN+rVV10 had the right sign in 3, and was off by 0.45 eV (55%) on average. One reference was measured in supercritical CO₂, and one is our slope through two measured rates. No barrier of a metal precursor, or on a nitride, was checked. As a rough test of energies, one molecule's ligand exchanges in r²SCAN+rVV10 released this share of a whole cycle's measured heat, which includes the film's condensation: 72% for Al₂O₃. These checks, and any counts of repeated searches, are from calculations in our DFT code, another code. On our DFT code's structures for 81 cases, VASP's barriers and energies differed from that code's by a mean 0.016 eV in r²SCAN+rVV10 (1.4% of their mean size), by 0.009 eV or less in HSE06-D3(BJ) and RPBE (under 1%), and by 0.031 eV in rev-vdW-DF2 (3%). In the 38 quickest of 64 cases that were repeated whole, r²SCAN+rVV10's values differed by a median 0.013 eV (1%). But three of those searches ended with another path or site, and had values up to fourfold, or 1.5 eV, apart.", "In 97 random steps of this kind, searched with one potential, a second search with twice the tries found a path more than 0.1 eV lower, or one with no barrier, in 16, where barriers averaged 0.9 eV. Three slower ones hadn't ended, and neither search can find a mechanism that wasn't among its routes.", "In our DFT code, a finer k-mesh moved barriers and reaction energies by under 0.01 eV on average (under 1%), and by 0.17 eV at most.", "Energies are electronic ones, extrapolated to no smearing, with no zero-point, thermal or entropy terms and no spin–orbit coupling. They hold for this slab and coverage, and the slab's size wasn't varied for this case."], "reacting_bonds": {"site_and_mechanism": "at the grafted Si, with the molecule's proton passed on by an OH bonded to one Si", "bonds_to_form": ["Si112–N122", "H123–O106", "H109–H113"], "bonds_to_break": ["N122–H123", "O106–H109", "Si112–H113"]}, "outcome": "One saddle was found on the path.", "values": [{"quantity": "barrier", "definition": "The energy of the saddle less that of the adsorbed complex. The path itself starts 0.03 eV above the latter, and no barrier between those two was calculated.", "eV": {"r²SCAN+rVV10": 1.42, "CCSD(T) on a cluster": 1.63, "HSE06-D3(BJ)": 1.45, "rev-vdW-DF2": 1.4, "RPBE": 1.56, "ωB97M-V on a cluster": 1.55}, "agreement": "The slab's 3 methods with dispersion span 0.05 eV, or 4% of r²SCAN+rVV10's value.", "zero_point_term_to_add_eV": {"r²SCAN+rVV10": -0.07}}, {"quantity": "saddle's energy from the gas", "definition": "The energy of the saddle less that of the reactants apart. It's negative where the saddle lies below the gas's level.", "eV": {"r²SCAN+rVV10": 0.64, "CCSD(T) on a cluster": 0.97, "HSE06-D3(BJ)": 0.71, "rev-vdW-DF2": 0.66, "RPBE": 1.22, "ωB97M-V on a cluster": 0.88}, "agreement": "The slab's 3 methods with dispersion agree on the sign, and span 0.07 eV, or 11% of r²SCAN+rVV10's value. RPBE, without dispersion, has the same sign as r²SCAN+rVV10.", "zero_point_term_to_add_eV": {"r²SCAN+rVV10": 0.03}}, {"quantity": "reverse barrier", "definition": "The energy of the saddle less that of the path's end.", "eV": {"r²SCAN+rVV10": 1.65, "CCSD(T) on a cluster": 1.89, "HSE06-D3(BJ)": 1.63, "rev-vdW-DF2": 1.63, "RPBE": 1.82, "ωB97M-V on a cluster": 1.81}, "agreement": "The slab's 3 methods with dispersion span 0.02 eV, or 1% of r²SCAN+rVV10's value.", "zero_point_term_to_add_eV": {"r²SCAN+rVV10": 0.13}}, {"quantity": "adsorption energy", "definition": "The energy of the adsorbed complex less that of the reactants apart. It's negative where the gas binds, before it reacts. Only places near the reacting sites were searched.", "eV": {"r²SCAN+rVV10": -0.77, "CCSD(T) on a cluster": -0.66, "HSE06-D3(BJ)": -0.74, "rev-vdW-DF2": -0.74, "RPBE": -0.34, "ωB97M-V on a cluster": -0.68}, "agreement": "The slab's 3 methods with dispersion agree on the sign, and span 0.03 eV, or 4% of r²SCAN+rVV10's value. RPBE, without dispersion, has the same sign as r²SCAN+rVV10.", "zero_point_term_to_add_eV": {"r²SCAN+rVV10": 0.1}}, {"quantity": "reaction energy", "definition": "The energy of the products apart less that of the reactants apart. It's negative where the step releases energy. The surface after was relaxed from this path's end, and may not be in its lowest form.", "eV": {"r²SCAN+rVV10": -0.94, "CCSD(T) on a cluster": -0.85, "HSE06-D3(BJ)": -0.84, "rev-vdW-DF2": -0.91, "RPBE": -0.61, "ωB97M-V on a cluster": -0.86}, "agreement": "The slab's 3 methods with dispersion agree on the sign, and span 0.10 eV, or 11% of r²SCAN+rVV10's value. RPBE, without dispersion, has the same sign as r²SCAN+rVV10.", "zero_point_term_to_add_eV": {"r²SCAN+rVV10": -0.14}}, {"quantity": "reaction energy before anything leaves", "definition": "The energy of the path's end less that of the reactants apart.", "eV": {"r²SCAN+rVV10": -1.01, "CCSD(T) on a cluster": -0.92, "HSE06-D3(BJ)": -0.92, "rev-vdW-DF2": -0.98, "RPBE": -0.6, "ωB97M-V on a cluster": -0.93}, "agreement": "The slab's 3 methods with dispersion agree on the sign, and span 0.09 eV, or 9% of r²SCAN+rVV10's value. RPBE, without dispersion, has the same sign as r²SCAN+rVV10.", "zero_point_term_to_add_eV": {"r²SCAN+rVV10": -0.1}}, {"quantity": "desorption energy of what leaves", "definition": "The energy of the products apart less that of the path's end. It includes the surface's relaxation afterwards, and no barrier to it was searched for.", "eV": {"r²SCAN+rVV10": 0.06, "CCSD(T) on a cluster": 0.07, "HSE06-D3(BJ)": 0.08, "rev-vdW-DF2": 0.06, "RPBE": 0.0, "ωB97M-V on a cluster": 0.07}, "agreement": "The slab's 3 methods with dispersion agree on the sign, and span 0.02 eV.", "zero_point_term_to_add_eV": {"r²SCAN+rVV10": -0.04}}], "rate_constants": {"about": "log₁₀ of rates in s⁻¹ over one saddle at one site, by harmonic transition-state theory. Each takes its method's energies, and r²SCAN+rVV10's quantum vibrations of the atoms that the zero-point terms cover, with those under 50 cm⁻¹ raised to that. The spread is that of the methods with dispersion. It isn't the whole error, since tunnelling, other paths, anharmonic motion and the other atoms' entropy are left out. None is given where a barrier is too low for the theory, or from a molecule that the method binds by under 3kT. They haven't been checked against measurements, and aren't rates of growth or etching.", "tables": [{"of": "From the gas over the saddle. It's for a free site and an ideal gas at 1 Torr, and holds while adsorbed molecules mostly desorb again. None is given where they would mostly fill the site.", "rates": [{"celsius": 100, "log10_per_second": {"r²SCAN+rVV10": -7.8, "CCSD(T) on a cluster": -12.2, "HSE06-D3(BJ)": -8.8, "rev-vdW-DF2": -8.0, "RPBE": -15.6, "ωB97M-V on a cluster": -10.9}, "spread_in_decades": 4.4}, {"celsius": 200, "log10_per_second": {"r²SCAN+rVV10": -6.1, "CCSD(T) on a cluster": -9.6, "HSE06-D3(BJ)": -6.8, "rev-vdW-DF2": -6.2, "RPBE": -12.2, "ωB97M-V on a cluster": -8.5}, "spread_in_decades": 3.5}, {"celsius": 300, "log10_per_second": {"r²SCAN+rVV10": -4.9, "CCSD(T) on a cluster": -7.8, "HSE06-D3(BJ)": -5.6, "rev-vdW-DF2": -5.1, "RPBE": -10.0, "ωB97M-V on a cluster": -7.0}, "spread_in_decades": 2.9}, {"celsius": 400, "log10_per_second": {"r²SCAN+rVV10": -4.1, "CCSD(T) on a cluster": -6.6, "HSE06-D3(BJ)": -4.7, "rev-vdW-DF2": -4.2, "RPBE": -8.4, "ωB97M-V on a cluster": -5.9}, "spread_in_decades": 2.5}]}, {"of": "From the adsorbed complex over the saddle. The molecule can desorb instead, so this doesn't rank gases by how readily they react.", "rates": [{"celsius": 100, "log10_per_second": {"r²SCAN+rVV10": -7.1, "CCSD(T) on a cluster": -10.0, "HSE06-D3(BJ)": -7.6, "rev-vdW-DF2": -6.8, "RPBE": -9.0, "ωB97M-V on a cluster": -9.0}, "spread_in_decades": 3.2}, {"celsius": 200, "log10_per_second": {"r²SCAN+rVV10": -3.4, "CCSD(T) on a cluster": -5.7, "HSE06-D3(BJ)": -3.8, "rev-vdW-DF2": -3.2, "RPBE": -4.8, "ωB97M-V on a cluster": -4.8}, "spread_in_decades": 2.5}, {"celsius": 300, "log10_per_second": {"r²SCAN+rVV10": -0.9, "CCSD(T) on a cluster": -2.8, "HSE06-D3(BJ)": -1.3, "rev-vdW-DF2": -0.8, "RPBE": -2.2, "ωB97M-V on a cluster": -2.1}, "spread_in_decades": 2.0}, {"celsius": 400, "log10_per_second": {"r²SCAN+rVV10": 0.8, "CCSD(T) on a cluster": -0.9, "HSE06-D3(BJ)": 0.5, "rev-vdW-DF2": 0.9, "RPBE": -0.3, "ωB97M-V on a cluster": -0.3}, "spread_in_decades": 1.8}]}]}, "notes": ["A separate search over sites and conformers found no product of this equation alone that lies more than 0.05 eV below this path's.", "HSE06-D3(BJ)'s exact exchange is on VASP's coarser grid (PRECFOCK = Fast). "], "states": {"about": "All of these are r²SCAN+rVV10's, unless a key names another method. An atom's number is its place in the cell, and a bonded neighbour is any atom within about 1.3 times the sum of the covalent radii, which at a saddle can be a mere contact. Energies count from the surface before the step, with any arriving gas far away. An imaginary wavenumber is from DFT's curvature along a direction that the optimiser's model gave, so its size is roughly a lower limit. Stiff vibrations are the harmonic ones above 1300 cm⁻¹, of the atoms around the reacting bonds alone. A slab's gap and edges are those of the whole thin slab at its k-points, surface states and underside included, so they aren't the material's own. Where a molecule has no bound empty level, its LUMO is a state of its box. The dipole is the whole cell's, and is positive where its positive end is on top. Bader's charges are from VASP's smooth valence density, in basins that critic2 found, and in tests lay up to 0.23 e from those of our DFT code (about 6% of Si's, and 10% of H's). ", "in_order": [{"state": "the surface before the step", "is": "a minimum", "lengths_Å": {"H109–H113": 2.77, "O106–H109": 0.96, "Si112–H113": 1.49}, "bonded_neighbours_Å": {"O106": "H109 0.96, Si82 1.63", "H109": "O106 0.96", "Si112": "H113 1.49, O98 1.66, C118 1.85, C114 1.86", "H113": "Si112 1.49"}, "bader_charges_e": {"O106": -1.46, "H109": 0.66, "Si112": 2.86, "H113": -0.67}, "gap_eV": {"r²SCAN+rVV10": 6.19, "HSE06-D3(BJ)": 7.05}, "band_edges_from_the_vacuum_eV": {"r²SCAN+rVV10": {"highest_filled": -7.6, "lowest_empty": -1.4}, "HSE06-D3(BJ)": {"highest_filled": -8.27, "lowest_empty": -1.22}}, "dipole_e_Å": 0.05}, {"state": "the arriving gas", "is": "a molecule of NH₃", "lengths_Å": {"N122–H123": 1.01}, "stiff_vibrations_per_cm": [1663, 1665, 3449, 3570, 3574], "bonded_neighbours_Å": {"N122": "H124 1.01, H123 1.01, H125 1.01", "H123": "N122 1.01"}, "bader_charges_e": {"N122": -1.23, "H123": 0.41}, "homo_lumo_gap_eV": {"r²SCAN+rVV10": 6.21, "HSE06-D3(BJ)": 6.75}}, {"state": "the adsorbed complex", "is": "a minimum off the path, the lowest that was found with the gas whole, which may lie at another site", "energy_eV": -0.77, "lengths_Å": {"N122–H123": 1.01, "N122–H109": 1.64, "H124–O105": 2.25}, "bonded_neighbours_Å": {"O105": "H102 0.97, Si81 1.63", "H109": "O106 1.02", "N122": "H123 1.01, H125 1.02, H124 1.02", "H123": "N122 1.01", "H124": "N122 1.02"}, "bader_charges_e": {"O105": -1.49, "H109": 0.65, "N122": -1.31, "H123": 0.45, "H124": 0.49, "sum over the atoms from the gas": 0.08}, "gap_eV": {"r²SCAN+rVV10": 6.21, "HSE06-D3(BJ)": 7.05}, "dipole_e_Å": 0.31}, {"state": "the path's start", "is": "a minimum", "energy_eV": -0.74, "lengths_Å": {"Si112–N122": 3.61, "H123–O106": 3.18, "H109–H113": 3.33, "N122–H123": 1.01, "O106–H109": 1.02, "Si112–H113": 1.49}}, {"state": "the saddle", "is": "a saddle", "energy_eV": 0.64, "lengths_Å": {"Si112–N122": 1.88, "H123–O106": 1.72, "H109–H113": 1.11, "N122–H123": 1.05, "O106–H109": 1.12, "Si112–H113": 2.03}, "angles_deg": {"H123–N122–Si112": 112, "H113–Si112–N122": 81, "N122–H123–O106": 158, "H109–O106–H123": 75, "O106–H109–H113": 167, "Si112–H113–H109": 119}, "imaginary_wavenumber_per_cm": 344, "bonded_neighbours_Å": {"O106": "H109 1.12, Si82 1.60", "H109": "O106 1.12", "Si112": "O98 1.63, C114 1.87, C118 1.88, N122 1.88", "H113": "none", "N122": "H124 1.02, H125 1.03, H123 1.05, Si112 1.88", "H123": "N122 1.05"}, "bader_charges_e": {"O106": -1.48, "H109": 0.51, "Si112": 2.92, "H113": -0.53, "N122": -1.53, "H123": 0.57}, "gap_eV": {"r²SCAN+rVV10": 4.63, "HSE06-D3(BJ)": 5.21}, "dipole_e_Å": 0.52}, {"state": "the path's end", "is": "a minimum", "energy_eV": -1.01, "lengths_Å": {"Si112–N122": 1.75, "H123–O106": 1.01, "H109–H113": 0.75, "N122–H123": 1.74, "O106–H109": 2.62, "Si112–H113": 5.55}, "bonded_neighbours_Å": {"O106": "H123 1.01, Si82 1.61", "H109": "H113 0.75", "Si112": "O98 1.63, N122 1.75, C114 1.85, C118 1.85", "H113": "H109 0.75", "N122": "H124 1.01, H125 1.02, Si112 1.75", "H123": "O106 1.01"}, "bader_charges_e": {"O106": -1.51, "H109": 0.04, "Si112": 2.98, "H113": -0.04, "N122": -1.63, "H123": 0.67}, "gap_eV": {"r²SCAN+rVV10": 5.84, "HSE06-D3(BJ)": 6.68}, "dipole_e_Å": 0.37}, {"state": "the surface after the step", "is": "a minimum", "lengths_Å": {"Si112–N122": 1.75, "H123–O106": 1.01, "N122–H123": 1.74}, "bonded_neighbours_Å": {"O106": "H123 1.01, Si82 1.61", "Si112": "O98 1.63, N122 1.75, C114 1.85, C118 1.85", "N122": "H124 1.01, H125 1.02, Si112 1.75", "H123": "O106 1.01"}, "bader_charges_e": {"O106": -1.51, "Si112": 2.98, "N122": -1.64, "H123": 0.67}, "gap_eV": {"r²SCAN+rVV10": 5.78, "HSE06-D3(BJ)": 6.6}, "band_edges_from_the_vacuum_eV": {"r²SCAN+rVV10": {"highest_filled": -6.91, "lowest_empty": -1.12}, "HSE06-D3(BJ)": {"highest_filled": -7.61, "lowest_empty": -1.01}}, "dipole_e_Å": 0.36}, {"state": "the leaving gas", "is": "a molecule of H₂", "lengths_Å": {"H109–H113": 0.74}, "stiff_vibrations_per_cm": [4380], "bonded_neighbours_Å": {"H109": "H113 0.74", "H113": "H109 0.74"}, "bader_charges_e": {"H109": 0.0, "H113": 0.0}, "homo_lumo_gap_eV": {"r²SCAN+rVV10": 10.85, "HSE06-D3(BJ)": 11.46}}]}, "structures": {"about": "Positions in Å of the reacting groups and the atoms that hold them, with the vacuum along +z. The slab is periodic in its plane, so two bonded atoms may be printed a cell apart. The minima and saddles are r²SCAN+rVV10's.", "the path's start": "Si82 3.36 2.80 12.81; O98 3.26 -1.56 13.93; O106 2.97 2.15 14.22; H109 3.68 1.64 14.76; Si112 3.00 -2.24 15.42; H113 2.65 -1.11 16.32; C114 1.60 -3.45 15.35; C118 4.57 -3.05 15.99; N122 4.82 0.87 15.63; H123 5.56 1.49 15.95; H124 4.40 0.45 16.45; H125 5.28 0.13 15.11", "the saddle": "Si82 3.43 2.76 12.84; O98 3.06 -1.44 13.76; O106 3.35 2.13 14.31; H109 2.61 1.32 14.56; Si112 3.12 -1.24 15.37; H113 2.06 0.43 14.92; C114 1.65 -1.34 16.52; C118 4.16 -2.72 15.91; N122 4.47 0.04 15.63; H123 4.27 0.93 15.12; H124 4.62 0.27 16.61; H125 5.36 -0.35 15.27", "the path's end": "Si82 3.36 2.74 12.80; O98 3.26 -1.40 13.78; O106 2.98 2.11 14.23; H109 1.46 3.46 15.87; Si112 3.36 -1.27 15.41; H113 0.87 3.61 16.30; C114 1.68 -0.97 16.11; C118 4.13 -2.82 16.07; N122 4.32 0.17 15.63; H123 3.55 1.42 14.70; H124 4.33 0.54 16.58; H125 5.28 0.06 15.32"}, "run_times": ["search for the lowest product with the learned potential PET-MAD and D3(BJ), 2 runs (123 to 125 atoms): 401 to 875 s each on 16 vCPUs (AMD EPYC, Intel Xeon).", "first guesses at the step's saddles with the learned potential PET-MAD and D3(BJ), 2 runs (123 to 125 atoms): 460 to 759 s each on 16 vCPUs (AMD EPYC).", "relaxations with a learned potential, and not DFT, 3 runs (121 to 125 atoms): 35 to 52 s each on one shared H100.", "checks of the proposed structures with the learned potential PET-MAD and D3(BJ), 3 runs (123 to 125 atoms): 39 to 276 s each on 8 vCPUs (AMD EPYC, Intel Xeon).", "search for the step's paths with the learned potential PET-MAD and D3(BJ) (125 atoms): 9,554 s on 16 vCPUs (AMD EPYC).", "searches for saddles and their ends with a learned potential, and not DFT, 3 runs (125 atoms): 17 to 462 s each on one shared H100.", "single points of a molecule or a capped cluster in HSE06-D3(BJ), ωB97M-V, r²SCAN+rVV10, in a triple-zeta basis, in PySCF, 7 runs (2 to 22 atoms): 6 to 160 s each on 8 vCPUs (AMD EPYC, Intel Xeon).", "CCSD(T) of a molecule or a capped cluster in a triple-zeta basis, with MP2 in a quadruple-zeta one, in PySCF, 3 runs (2 to 18 atoms): 4 to 241 s each on 8 vCPUs (AMD EPYC, Intel Xeon).", "CCSD(T) of a molecule or a capped cluster in a triple-zeta basis, with MP2 in a quadruple-zeta one, in PySCF, 4 runs (20 to 22 atoms): 261 to 391 s each on 16 vCPUs (AMD EPYC)."]}